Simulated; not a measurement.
{"formula": "KMnICl2", "space_group": "P2_1/m", "property": "effective masses", "method": {"name": "r²SCAN+U+rVV10 without spin–orbit coupling or phonons, as the bare bands' conductivity masses, averaged over each edge's carriers at 300 K", "program": "The DFT code and BoltzTraP2 26.3.1"}, "notes": ["A carrier's mass is the harmonic mean over directions.", "The distance to the next band is the least at one k-point, among the states within 0.1 eV of the edge.", "The masses are averaged over magnetic domains.", "Spin–orbit coupling on its heavy atoms can change the masses markedly.", "The moments are held in their order, which a real crystal may have lost at 300 K. Another order, even of nearly the same energy, can halve or double a heavy mass.", "These masses can depend strongly on the U, and with the same U two codes differed by a quarter in one of our tests. Real carriers in such a crystal may hop as small polarons, which are left out.", "The remaining notes are on the crystal's structure and ground state.", "In our tests on five chlorides and bromides, the gap in r²SCAN with a U was up to 1.5 eV too narrow.", "With spin–orbit coupling a gap in r²SCAN+U+rVV10 is usually too narrow, so it needn't be nearer the real one than the gap without.", "r²SCAN+U+rVV10 can choose the wrong magnetic order, or give one to a crystal that really has none."], "caution": "Some of these results are doubtful; see the notes after them.", "structure": {"cell": {"a": 8.385, "b": 5.226, "c": 7.27, "beta": 92.74}, "sites": [["K", "2e", 0.1619, 0.25, 0.276], ["Mn", "2e", 0.4495, 0.25, 0.8071], ["I", "2e", 0.1248, 0.25, 0.7694], ["Cl", "2e", 0.5256, 0.25, 0.139], ["Cl", "2e", 0.6602, 0.25, 0.609]], "relaxed_in": "r²SCAN+U+rVV10 (U = 1.7 eV on Mn)", "starting_structure": "a calculated one from the Alexandria database"}, "values": {"electron_mass_mₑ": 7.3, "electron_masses_by_direction_mₑ": {"along b": 3.7, "at 7° from the normal to the bc plane": 13, "at 7° from c": 16}, "electron_density_of_states_mass_mₑ": 6.0, "effective_density_of_conduction_states_at_300_K_per_cm3": 3.7e+20, "distance_to_the_next_conduction_band_of_its_spin_eV": 0.01, "hole_mass_mₑ": 5.1, "hole_masses_by_direction_mₑ": {"at 13° from the normal to the bc plane": 3.0, "at 13° from c": 7.1, "along b": 8.5}, "hole_density_of_states_mass_mₑ": 4.7, "effective_density_of_valence_states_at_300_K_per_cm3": 2.5e+20, "distance_to_the_next_valence_band_of_its_spin_eV": 0.0}, "ground_state": {"method": "r²SCAN+U+rVV10", "program": "dft", "energy_above_hull_meV_per_atom": 62, "magnetic_order": "antiferromagnetic"}, "notes_on_the_results": {"notes": ["The magnetic cell is twice as large as the crystal's primitive cell. That folds the bands, so the next band can be the same one, brought from another wavevector.", "The remaining notes are on the crystal's structure and ground state.", "The crystal's relaxation moved far from the starting structure."], "on_the_method": {"known_error": "We have no test on magnets or on bands as narrow as its electrons' and holes', whose masses depend strongly on the functional and the U, and whose real carriers often hop as small polarons."}}, "run_times": {"this_property": ["r²SCAN+U+rVV10 single point with band energies, 5 runs (20 atoms, 72 k-points, spin-polarised): from 29 s (bands at 42 k-points) to 3.2 min (bands at 320 k-points) on 16 vCPUs, summing to 9.8 min.", "BoltzTraP2, band interpolation and Boltzmann transport (20 atoms, 34 bands, 559 irreducible k-points): 10 s on 4 vCPUs (AMD EPYC).", "Together these used 2.6 vCPU-hours."]}}